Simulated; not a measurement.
{"formula": "Sr2Pd4GeSb3", "space_group": "P-4m2", "property": "electric field gradients and quadrupole couplings", "method": {"name": "r²SCAN", "program": "our DFT code", "known_error": "In our tests on 74 crystals, 83 quadrupole couplings of various elements lay typically 10% from the measured ones, and within 25% four times in five, though small ones can be far off."}, "notes": ["The gradients are for atoms at rest. Vzz is the tensor's principal value of largest size. A coupling is the size of eQVzz/h, for the isotope's tabulated quadrupole moment Q (Stone, IAEA, INDC(NDS)-0833, 2021). A site's number counts its element's sites in the structure's order.", "Spin–orbit coupling is left out, which can move the gradients at and beside Sb. In our tests it moved some heavy elements' by next to nothing, and Bi's in Bi₂Se₃ by over half."], "caution": "Some of these results are doubtful; see the notes after them.", "values": {"sites": {"Sr": {"Vzz_1e21_V_per_m2": 1.15, "asymmetry": 0.46, "isotope": "87Sr", "quadrupole_coupling_size_MHz": 8.46, "highest_NQR_line_MHz": 1.39}, "Pd1": {"Vzz_1e21_V_per_m2": 1.28, "asymmetry": 0.0, "isotope": "105Pd", "quadrupole_coupling_size_MHz": 20.5, "highest_NQR_line_MHz": 6.14}, "Pd2": {"Vzz_1e21_V_per_m2": 0.86, "asymmetry": 0.0, "isotope": "105Pd", "quadrupole_coupling_size_MHz": 13.7, "highest_NQR_line_MHz": 4.12}, "Pd3": {"Vzz_1e21_V_per_m2": 2.08, "asymmetry": 0.22, "isotope": "105Pd", "quadrupole_coupling_size_MHz": 33.2, "highest_NQR_line_MHz": 9.85}, "Ge": {"Vzz_1e21_V_per_m2": -10.3, "asymmetry": 0.0, "isotope": "73Ge", "quadrupole_coupling_size_MHz": 49.0, "highest_NQR_line_MHz": 8.17}, "Sb1": {"Vzz_1e21_V_per_m2": -15.5, "asymmetry": 0.0, "Vzz_axis": "along c", "isotope": "121Sb", "quadrupole_coupling_size_MHz": 203, "highest_NQR_line_MHz": 61.0}, "Sb2": {"Vzz_1e21_V_per_m2": 4.61, "asymmetry": 0.41, "Vzz_axis": "along c (towards a neighbouring Pd)", "isotope": "121Sb", "quadrupole_coupling_size_MHz": 60.5, "highest_NQR_line_MHz": 17.6}}}, "structure": {"cell": {"a": 4.587, "c": 10.71}, "sites": [["Sr", "2g", 0, 0.5, 0.25], ["Pd", "1a", 0, 0, 0], ["Pd", "1b", 0.5, 0.5, 0], ["Pd", "2g", 0, 0.5, 0.6217], ["Ge", "1c", 0.5, 0.5, 0.5], ["Sb", "1d", 0, 0, 0.5], ["Sb", "2g", 0, 0.5, 0.8695]], "relaxed_in": "r²SCAN", "starting_structure": "a calculated one from the Alexandria database"}, "ground_state": {"method": "r²SCAN", "program": "our DFT code", "energy_above_hull_meV_per_atom": 6, "magnetic_order": "none"}, "notes_on_the_results": {"notes": ["By Löwdin's projections, Sb1's p orbital along the axis of Vzz holds 1.26 electrons, and the two across it 1.06 each on average; Sb2's p orbital along the axis of Vzz holds 1.14 electrons, and the two across it 1.21 each on average. These counts move charge from anions to cations, so they compare only between sites with like neighbours, and to about 0.03 electron. In our tests such counts followed large changes of a gradient, but not always those of about 10%.", "The gradient at Pd1, Pd2 and Pd3 is what is left of large parts that cancel. In our repeats of gradients over 0.3 × 10²¹ V/m² that passed our other checks, our DFT code's and VASP's sizes differed by over a quarter at 3 of 36 sites of Pd and 12 of 55 of Pt.", "At Sr, Pd1, Pd2, Pd3 and Ge, a coarser mesh of k-points may change the gradient by up to a quarter, or by 0.04 × 10²¹ V/m² where it is small."]}, "run_times": {"this_property": ["Our DFT code, r²SCAN single point with electric field gradients (10 atoms, 1,690 k-points): 32 s on 16 vCPUs (AMD EPYC).", "Our DFT code, r²SCAN single point with electric field gradients (10 atoms, 784 k-points): 42 s on 4 vCPUs (AMD EPYC).", "Our DFT code, r²SCAN single point (10 atoms, 384 k-points): 32 s on 4 vCPUs (AMD EPYC).", "Together these used 13 vCPU-minutes."]}}